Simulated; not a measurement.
{"molecule": "Nb(NtBu)F3", "what": "How (tert-butylimido)trifluoroniobium ionises, takes up an electron and breaks into ions, in the gas", "formula": "C4H9F3NNb", "ligands": {"NtBu": "tert-butylimido"}, "about": "Each species is calculated as one molecule in vacuum, in its lowest form found. Molecules are chosen to fill series, and some have never been made.", "series": ["The ions of M(NtBu)F3, in the gas", "The ions of Nb(NtBu)X3, in the gas", "The ions of Nb(NtBu)Fₙ, in the gas", "Ions by the loss of NtBu from M(NtBu)F3, in the gas", "Ions by the loss of NtBu from Nb(NtBu)X3, in the gas", "Ions by the loss of NtBu from Nb(NtBu)Fₙ, in the gas", "Ions by the loss of F from M(NtBu)F3, in the gas", "Ions by the loss of X from Nb(NtBu)X3, in the gas", "Ions by the loss of F from Nb(NtBu)Fₙ, in the gas"], "method": {"program": "PySCF 2.15.1, with density fitting. Our own code converges most of its orbitals, by direct minimisation, moves the atoms, and does some of its sums in a faster order.", "structures": "Relaxed in ωB97X-D3(BJ) and def2-TZVP (def2-SVP on C and H past 12 atoms), with core potentials beyond Kr, and with diffuse s and p functions for an anion. Differences of its forces gave the harmonic vibrations. Hirshfeld's charges and spins rest on spherical, spin-restricted Hartree–Fock atoms in their ground configurations, with fractional fillings.", "search": "A neutral's shapes, conformers and spins were searched with the learned potential OrbMol-v2, and then with DFT. Each ion was relaxed in its likely spins, first in def2-SVP, from the neutral's structure, from forms that the potential proposed and, with up to 8 atoms, from stretched and bent ones. It's the lowest form that any start reached, even if its bonds changed. Other isomers weren't searched for, and may lie lower.", "energies": "Differences of single points on those structures, with all electrons and scalar relativity (X2C), in x2c-TZVPPall with diffuse s, p and d functions (on H, x2c-TZVPall with a diffuse s). Each electronic state is the lowest found in ωB97X-D3(BJ), and the other methods start from it. Open shells are unrestricted, and so is a singlet where that was found to lower it. The main method is ωB97M-V, whose VV10 term is added after convergence, and B2GP-PLYP is a double hybrid. Each species has the spin that is lowest in ωB97M-V, unless all three other functionals put another lower. PBE0, and r²SCAN more so, tend to spread a hole or an extra electron too widely, which makes such ions too stable. An anion counts only if it holds its electron, in ωB97M-V and at its own structure, since the energy of one that doesn't depends on the basis.", "shared_terms": "Every method's value includes the same spin–orbit shift, from two-component X2C with Boettger's screening, in a split-valence basis, with 30% exact and 70% non-collinear Slater exchange, whose spin part is scaled where a transition metal's spin would otherwise change. In tests that scaling itself lowered a state by up to 0.14 eV (2% of an ionisation energy), and which states had it isn't recorded. The shift can also miss much of a degenerate level's lowering, which matters most in small radicals of heavy metals. Adiabatic values and thresholds are for 0 K, with the same unscaled zero-point energies. Vertical ones have none. An affinity is positive where the anion lies below the neutral.", "neutrals_whose_search_was_refined_in_PBE0-D3(BJ)_in_dft": ["Nb(NtBu)F3", "NbF3", "Nb(NtBu)F2"]}, "checks_against_measurements": ["On 24 measured vertical ionisation energies of transition metals' compounds (d⁰ and d¹⁰ halides and oxides, metallocenes and two carbonyls), ωB97M-V is off by a mean of 0.22 eV (2.3%), which passes the limit of 5% that was set beforehand, as do its trends. It had no case like this one, so this counts as unchecked.", "On 23 measured adiabatic ionisation energies of transition metals' compounds (small oxides, carbonyls, Cp compounds and three monofluorides), ωB97M-V is off by a mean of 0.22 eV (2.9%), which passes the limit of 5% that was set beforehand, as do its trends. It had no case like this one, so this counts as unchecked.", "On 36 measured adiabatic electron affinities of transition metals' compounds (mostly oxides and carbonyls, with only two halides), ωB97M-V is off by a mean of 0.20 eV (9.8%), which passes the limit of 12% that was set beforehand, as do its trends. It had no case like this one, so this counts as unchecked.", "On 14 measured vertical detachment energies (two thirds of them of metal halides' closed-shell anions), ωB97M-V is off by a mean of 0.13 eV (2.7%), but that is too few to judge. It gave no value for 1 more. Its mean signed error is -2.0%, and its largest is 0.22 eV. Its differences between related molecules are 17% off, and 5 of the 5 that are clearly not zero have the right sign. The other methods' mean errors are PBE0-D3(BJ) 11.1% on 14, r²SCAN-D4 15.0% on 14, B2GP-PLYP-D3(BJ) 5.4% on 14, CCSD(T) 1.2% on 14.", "On 16 measured thresholds of dissociative ionisation (of halomethanes, three hydrides and three carbonyls), ωB97M-V is off by a mean of 0.25 eV (2.1%), which passes the limit of 3% that was set beforehand, as do its trends. It had no case like this one, so this counts as unchecked.", "Vertical affinities and the other thresholds have no check of their own."], "check_of_the_search": "120 of these molecules, of up to 25 atoms, were drawn at random and calculated again from other starts, with twice the search. Of 63 main-group ones, 59 kept their ionisation energies and adiabatic affinity within 0.05 eV (about 0.5% of an ionisation energy), and in 1 a value changed by over 0.2 eV or only one search found the ion. Of 57 with a transition metal, 54 kept their ionisation energies and adiabatic affinity within 0.05 eV (about 0.5% of an ionisation energy), and in none a value changed by over 0.2 eV or only one search found the ion.", "check_in_a_second_code": "Psi4 1.11 repeated ωB97M-V's single points for 56 small molecules drawn at random, from its own first guess and with no search for the electronic state. Of 99 adiabatic ionisation energies and affinities, 88 agree within 0.02 eV (about 0.2% of an ionisation energy, or 1% of an affinity), and 9 differ by over 0.1 eV. In 8 of those Psi4's total energies are the higher, as they would be if it stopped in a higher state. The median difference is 0.3 meV. ", "doubts": ["Some of these results are doubtful; see the notes after them."], "ionisation": {"vertical_ionisation_energy": {"eV": {"ωB97M-V": 10.02, "PBE0-D3(BJ)": 9.85, "r²SCAN-D4": 9.64, "B2GP-PLYP-D3(BJ)": 10.28}, "agreement": "They agree on its sign, and span 0.64 eV (6% of ωB97M-V's).", "of_which_eV": {"spin–orbit": -0.01}}, "adiabatic_ionisation_energy": {"eV": {"ωB97M-V": 9.39, "PBE0-D3(BJ)": 9.21, "r²SCAN-D4": 9.04, "B2GP-PLYP-D3(BJ)": 9.6}, "agreement": "They agree on its sign, and span 0.56 eV (6% of ωB97M-V's).", "of_which_eV": {"zero-point": -0.04, "spin–orbit": 0.0}}, "the_ion's_relaxation_from_the_neutral's_structure_in_ωB97M-V_eV": -0.6, "the_orbital_that_is_emptied_in_ωB97M-V": {"percent_on": {"N 2p": 50, "Nb 4d": 18, "C 2p": 17, "F 2p": 8}, "rms_radius_Å": 1.7, "without_that_electron_it_is_a": "doublet"}}, "attachment": {"adiabatic_electron_affinity": {"eV": {"ωB97M-V": 0.88, "PBE0-D3(BJ)": 0.78, "r²SCAN-D4": 0.76, "B2GP-PLYP-D3(BJ)": 0.67}, "agreement": "They agree on its sign, and span 0.21 eV (24% of ωB97M-V's).", "of_which_eV": {"zero-point": 0.07, "spin–orbit": 0.0}}, "anion's_vertical_detachment_energy": {"eV": {"ωB97M-V": 1.97, "PBE0-D3(BJ)": 1.91, "r²SCAN-D4": 1.79, "B2GP-PLYP-D3(BJ)": 1.71}, "agreement": "They agree on its sign, and span 0.26 eV (13% of ωB97M-V's).", "of_which_eV": {"spin–orbit": 0.0}}, "the_extra_electron's_orbital_in_the_relaxed_anion_in_ωB97M-V": {"percent_on": {"Nb 4d": 63, "Nb 5s": 17, "F 2p": 9, "N 2p": 4, "beyond the free atoms' filled and partly filled shells": 5}, "rms_radius_Å": 1.6, "without_that_electron_it_is_a": "singlet"}, "notes": ["At the neutral's structure, Nb(NtBu)F3⁻ isn't bound in these calculations, so no vertical affinity is given."]}, "breaking": {"a_threshold_is": "The least energy that an electron has to bring, for two parts at rest in their lowest forms. An ion can appear later than that, since no barrier or rate of breaking is calculated, and attachment happens only at the molecule's resonances, which aren't calculated either. A negative threshold means that the step gives out energy. To break a bond into neutrals or an ion pair, an electron usually has to excite the molecule first, which can take several eV more than the energy given. Only the breaks that are listed were calculated, and another, such as one within a ligand or the loss of H2 or HX, may need less.", "breaks": [{"parts": [{"species": "NbF3", "name": "niobium trifluoride", "spins": {"NbF3": "triplet", "NbF3⁺": "doublet", "NbF3⁻": "doublet"}, "in_ωB97M-V_eV": {"adiabatic ionisation energy": 8.33, "adiabatic electron affinity": 1.06}}, {"species": "NtBu", "name": "tert-butylnitrene", "spins": {"NtBu": "triplet", "NtBu⁺": "doublet", "NtBu⁻": "doublet"}, "in_ωB97M-V_eV": {"adiabatic ionisation energy, to NtBu⁺ (rearranged)": 6.0, "adiabatic electron affinity": 0.28}, "notes": ["NtBu⁺ has 1 stretched or broken C–C bond (2.60 Å) and 1 new C–N contact at a bonding distance (1.42 Å)."]}], "thresholds": [{"bond dissociation energy at 0 K": "Nb(NtBu)F3 → NbF3 + NtBu", "eV": {"ωB97M-V": 5.51, "PBE0-D3(BJ)": 5.52, "r²SCAN-D4": 5.61, "B2GP-PLYP-D3(BJ)": 6.02}, "agreement": "They agree on its sign, and span 0.51 eV (9% of ωB97M-V's).", "of_which_eV": {"zero-point": -0.15, "spin–orbit": 0.0}}, {"dissociative ionisation": "e⁻ + Nb(NtBu)F3 → NbF3⁺ + NtBu + 2 e⁻", "eV": {"ωB97M-V": 13.84, "PBE0-D3(BJ)": 13.86, "r²SCAN-D4": 13.8, "B2GP-PLYP-D3(BJ)": 14.31}, "agreement": "They agree on its sign, and span 0.51 eV (4% of ωB97M-V's).", "of_which_eV": {"zero-point": -0.11, "spin–orbit": 0.0}, "dissociation_energy_of_Nb(NtBu)F3⁺_into_these_in_ωB97M-V_eV": 4.45}, {"dissociative ionisation": "e⁻ + Nb(NtBu)F3 → NbF3 + NtBu⁺ (rearranged) + 2 e⁻", "eV": {"ωB97M-V": 11.51, "PBE0-D3(BJ)": 11.45, "r²SCAN-D4": 11.51, "B2GP-PLYP-D3(BJ)": 12.02}, "agreement": "They agree on its sign, and span 0.57 eV (5% of ωB97M-V's).", "of_which_eV": {"zero-point": -0.15, "spin–orbit": 0.0}, "dissociation_energy_of_Nb(NtBu)F3⁺_into_these_in_ωB97M-V_eV": 2.12}, {"dissociative attachment": "e⁻ + Nb(NtBu)F3 → NbF3⁻ + NtBu", "eV": {"ωB97M-V": 4.45, "PBE0-D3(BJ)": 4.61, "r²SCAN-D4": 4.7, "B2GP-PLYP-D3(BJ)": 4.96}, "agreement": "They agree on its sign, and span 0.51 eV (11% of ωB97M-V's).", "of_which_eV": {"zero-point": -0.16, "spin–orbit": -0.01}, "dissociation_energy_of_Nb(NtBu)F3⁻_into_these_in_ωB97M-V_eV": 5.32}, {"dissociative attachment": "e⁻ + Nb(NtBu)F3 → NbF3 + NtBu⁻", "eV": {"ωB97M-V": 5.23, "PBE0-D3(BJ)": 5.32, "r²SCAN-D4": 5.33, "B2GP-PLYP-D3(BJ)": 5.77}, "agreement": "They agree on its sign, and span 0.54 eV (10% of ωB97M-V's).", "of_which_eV": {"zero-point": -0.23, "spin–orbit": 0.0}, "dissociation_energy_of_Nb(NtBu)F3⁻_into_these_in_ωB97M-V_eV": 6.11}, {"ion pair": "e⁻ + Nb(NtBu)F3 → NbF3⁻ + NtBu⁺ (rearranged) + e⁻", "eV": {"ωB97M-V": 10.45, "PBE0-D3(BJ)": 10.53, "r²SCAN-D4": 10.61, "B2GP-PLYP-D3(BJ)": 10.96}, "agreement": "They agree on its sign, and span 0.51 eV (5% of ωB97M-V's).", "of_which_eV": {"zero-point": -0.16, "spin–orbit": -0.01}}]}, {"parts": [{"species": "Nb(NtBu)F2", "name": "(tert-butylimido)difluoroniobium", "spins": {"Nb(NtBu)F2": "doublet", "Nb(NtBu)F2⁺": "singlet", "Nb(NtBu)F2⁻": "singlet"}, "in_ωB97M-V_eV": {"adiabatic ionisation energy": 7.67, "adiabatic electron affinity": 1.29}}, {"species": "F", "name": "fluorine atom", "spins": {"F": "doublet", "F⁺": "triplet", "F⁻": "singlet"}, "in_ωB97M-V_eV": {"adiabatic ionisation energy": 17.43, "adiabatic electron affinity": 3.34}}], "thresholds": [{"bond dissociation energy at 0 K": "Nb(NtBu)F3 → Nb(NtBu)F2 + F", "eV": {"ωB97M-V": 6.15, "PBE0-D3(BJ)": 6.07, "r²SCAN-D4": 6.25, "B2GP-PLYP-D3(BJ)": 6.21}, "agreement": "They agree on its sign, and span 0.18 eV (3% of ωB97M-V's).", "of_which_eV": {"zero-point": -0.08, "spin–orbit": 0.0}}, {"dissociative ionisation": "e⁻ + Nb(NtBu)F3 → Nb(NtBu)F2⁺ + F + 2 e⁻", "eV": {"ωB97M-V": 13.81, "PBE0-D3(BJ)": 13.67, "r²SCAN-D4": 13.78, "B2GP-PLYP-D3(BJ)": 13.72}, "agreement": "They agree on its sign, and span 0.14 eV (1% of ωB97M-V's).", "of_which_eV": {"zero-point": -0.06, "spin–orbit": 0.0}, "dissociation_energy_of_Nb(NtBu)F3⁺_into_these_in_ωB97M-V_eV": 4.43}, {"dissociative ionisation": "e⁻ + Nb(NtBu)F3 → Nb(NtBu)F2 + F⁺ + 2 e⁻", "eV": {"ωB97M-V": 23.58, "PBE0-D3(BJ)": 23.5, "r²SCAN-D4": 23.77, "B2GP-PLYP-D3(BJ)": 23.58}, "agreement": "They agree on its sign, and span 0.27 eV (1% of ωB97M-V's).", "of_which_eV": {"zero-point": -0.08, "spin–orbit": 0.0}, "dissociation_energy_of_Nb(NtBu)F3⁺_into_these_in_ωB97M-V_eV": 14.19}, {"dissociative attachment": "e⁻ + Nb(NtBu)F3 → Nb(NtBu)F2⁻ + F", "eV": {"ωB97M-V": 4.86, "PBE0-D3(BJ)": 4.98, "r²SCAN-D4": 5.2, "B2GP-PLYP-D3(BJ)": 5.0}, "agreement": "They agree on its sign, and span 0.34 eV (7% of ωB97M-V's).", "of_which_eV": {"zero-point": -0.12, "spin–orbit": 0.0}, "dissociation_energy_of_Nb(NtBu)F3⁻_into_these_in_ωB97M-V_eV": 5.74}, {"dissociative attachment": "e⁻ + Nb(NtBu)F3 → Nb(NtBu)F2 + F⁻", "eV": {"ωB97M-V": 2.81, "PBE0-D3(BJ)": 2.85, "r²SCAN-D4": 2.96, "B2GP-PLYP-D3(BJ)": 2.86}, "agreement": "They agree on its sign, and span 0.15 eV (5% of ωB97M-V's).", "of_which_eV": {"zero-point": -0.08, "spin–orbit": 0.0}, "dissociation_energy_of_Nb(NtBu)F3⁻_into_these_in_ωB97M-V_eV": 3.69}, {"ion pair": "e⁻ + Nb(NtBu)F3 → Nb(NtBu)F2⁺ + F⁻ + e⁻", "eV": {"ωB97M-V": 10.48, "PBE0-D3(BJ)": 10.45, "r²SCAN-D4": 10.49, "B2GP-PLYP-D3(BJ)": 10.37}, "agreement": "They agree on its sign, and span 0.12 eV (1% of ωB97M-V's).", "of_which_eV": {"zero-point": -0.06, "spin–orbit": 0.0}}]}], "notes": ["In ωB97M-V the lowest dissociative ionisation here is e⁻ + Nb(NtBu)F3 → NbF3 + NtBu⁺ (rearranged) + 2 e⁻, at 11.51 eV. It's the lowest in the other methods too.", "Of the thresholds given, the lowest whose ion keeps its own bonds is e⁻ + Nb(NtBu)F3 → Nb(NtBu)F2⁺ + F + 2 e⁻, at 13.81 eV.", "In ωB97M-V the lowest dissociative attachment here is e⁻ + Nb(NtBu)F3 → Nb(NtBu)F2 + F⁻, at 2.81 eV. It's the lowest in the other methods too."]}, "structures": [{"species": "Nb(NtBu)F3", "spin": "singlet", "in_ωB97X-D3(BJ)": {"parts": [{"part": "Nb", "count": 1, "Hirshfeld_charge_e": 1.0}, {"part": "NtBu", "count": 1, "distances_Å": {"Nb–N": 1.721}, "Hirshfeld_charge_e": -0.18}, {"part": "F", "count": 3, "distances_Å": {"Nb–F": 1.879}, "Hirshfeld_charge_e": -0.27}], "angles_degrees": {"F–Nb–F": [111, 112], "F–Nb–N": [107]}, "zero_point_energy_eV": 3.647, "atoms_Å": "Nb 0.000 0.000 0.000; C 0.779 3.841 -0.279; C -0.467 3.056 -0.705; C -1.706 3.548 0.054; C -0.682 3.160 -2.221; N -0.257 1.660 -0.374; H 0.655 4.911 -0.509; H 0.952 3.735 0.803; H 1.670 3.471 -0.810; H -2.591 2.959 -0.229; H -1.901 4.607 -0.179; H -1.557 3.452 1.140; H 0.194 2.772 -2.763; H -1.565 2.579 -2.527; H -0.837 4.211 -2.514; F 0.379 -0.880 -1.616; F -1.578 -0.653 0.784; F 1.453 -0.091 1.188"}}, {"species": "Nb(NtBu)F3⁺", "spin": "doublet", "⟨S²⟩_in_ωB97M-V": 0.76, "starts_relaxed": {"by the learned potential": 24, "by DFT": 3}, "in_ωB97X-D3(BJ)": {"parts": [{"part": "Nb", "count": 1, "Hirshfeld_charge_e": 1.22, "Hirshfeld_spin": 0.12}, {"part": "NtBu", "count": 1, "distances_Å": {"Nb–N": 1.83}, "Hirshfeld_charge_e": 0.32, "Hirshfeld_spin": 0.84}, {"part": "F", "count": 2, "distances_Å": {"Nb–F": 1.825}, "Hirshfeld_charge_e": -0.19, "Hirshfeld_spin": 0.0}, {"part": "F", "count": 1, "distances_Å": {"Nb–F": 1.816}, "Hirshfeld_charge_e": -0.17, "Hirshfeld_spin": 0.03}], "angles_degrees": {"F–Nb–F": [107, 112, 116], "F–Nb–N": [107]}, "zero_point_energy_eV": 3.611, "atoms_Å": "Nb 0.000 0.000 0.000; C 0.621 3.635 0.759; C -0.796 3.110 0.220; C -1.870 3.389 1.280; C -1.084 3.751 -1.144; N -0.523 1.750 0.107; H 0.471 4.719 0.883; H 0.867 3.180 1.727; H 1.413 3.452 0.021; H -2.840 2.994 0.941; H -1.969 4.474 1.422; H -1.611 2.928 2.244; H -0.284 3.532 -1.866; H -2.039 3.374 -1.539; H -1.164 4.841 -1.024; F 1.082 -0.149 -1.462; F -1.506 -1.000 -0.174; F 1.022 -0.327 1.471"}}, {"species": "Nb(NtBu)F3⁻", "spin": "doublet", "⟨S²⟩_in_ωB97M-V": 0.75, "starts_relaxed": {"by the learned potential": 24, "by DFT": 3}, "in_ωB97X-D3(BJ)": {"parts": [{"part": "Nb", "count": 1, "Hirshfeld_charge_e": 0.66, "Hirshfeld_spin": 0.86}, {"part": "NtBu", "count": 1, "distances_Å": {"Nb–N": 1.788}, "Hirshfeld_charge_e": -0.53, "Hirshfeld_spin": 0.04}, {"part": "F", "count": 1, "distances_Å": {"Nb–F": 1.981}, "Hirshfeld_charge_e": -0.4, "Hirshfeld_spin": 0.04}, {"part": "F", "count": 2, "distances_Å": {"Nb–F": 1.946}, "Hirshfeld_charge_e": -0.37, "Hirshfeld_spin": 0.03}], "angles_degrees": {"F–Nb–F": [92, 134], "F–Nb–N": [105, 134]}, "zero_point_energy_eV": 3.581, "atoms_Å": "Nb 0.000 0.000 0.000; C 0.749 3.971 -0.274; C -0.486 3.098 -0.561; C -1.712 3.689 0.158; C -0.749 3.065 -2.078; N -0.248 1.769 -0.074; H 0.606 5.010 -0.623; H 0.953 3.983 0.808; H 1.633 3.545 -0.777; H -2.596 3.059 -0.031; H -1.927 4.719 -0.180; H -1.535 3.701 1.246; H 0.118 2.628 -2.599; H -1.624 2.431 -2.293; H -0.935 4.076 -2.484; F 0.022 -1.437 -1.362; F -1.622 -0.696 0.819; F 1.897 -0.220 0.373"}}], "notes_on_the_results": {"doubts": ["The singlet of NbF3 lies too close to its triplet to be sure of its spin.", "The methods disagree on the spin of NbF3⁻: the quartet is lower in PBE0-D3(BJ) and r²SCAN-D4, by up to 0.12 eV. The relaxed NbF3⁻ is taken as the doublet in every method."]}, "run_times": ["ωB97X-D3(BJ) relaxations of a neutral species, with its vibrations, and its single points in four functionals and with spin–orbit coupling, and its ions at that structure, its Hartree–Fock orbitals and its dipole in small fields, in PySCF, 2 runs (17 to 18 atoms): 1,340 to 1,463 s each on 8 vCPUs (AMD EPYC).", "search over the ions' shapes, conformers and spins, with the learned potential OrbMol-v2, 4 runs (4 to 18 atoms): 19 to 147 s each on 4 vCPUs (AMD EPYC).", "ωB97X-D3(BJ) relaxations of a cation, with its vibrations, and its single points in four functionals and with spin–orbit coupling, in PySCF, 2 runs (17 to 18 atoms): 1,476 to 1,641 s each on 8 vCPUs (AMD EPYC, Intel Xeon).", "ωB97X-D3(BJ) relaxations of an anion, with its vibrations, and its single points in four functionals and with spin–orbit coupling, in PySCF, 2 runs (17 to 18 atoms): 1,834 to 2,291 s each on 8 vCPUs (Intel Xeon).", "ωB97X-D3(BJ) relaxations of a neutral species, with its vibrations, and its single points in four functionals and with spin–orbit coupling, and its ions at that structure, its Hartree–Fock orbitals and its dipole in small fields, in PySCF, 3 runs (1 to 14 atoms): 14 to 732 s each on 4 vCPUs (AMD EPYC).", "ωB97X-D3(BJ) relaxations of a cation, with its vibrations, and its single points in four functionals and with spin–orbit coupling, in PySCF, 3 runs (1 to 14 atoms): 10 to 588 s each on 4 vCPUs (AMD EPYC).", "ωB97X-D3(BJ) relaxations of an anion, with its vibrations, and its single points in four functionals and with spin–orbit coupling, in PySCF, 3 runs (1 to 14 atoms): 13 to 656 s each on 4 vCPUs (AMD EPYC).", "search over shapes, conformers and spins, with the learned potential OrbMol-v2 (14 atoms): 24 s on 4 vCPUs (AMD EPYC)."]}